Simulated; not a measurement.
{"property": "capture of carriers at a defect's level", "host": "wurtzite AlN", "formula": "AlN", "space_group": "P6_3mc", "defect": "O on a site of N next to Y on a site of Al", "symbol": "O_N–Y_Al", "level": "(+1/0)", "series": ["Capture at the levels of O_N–Y_Al in wurtzite AlN", "Capture at the (+1/0) level of O_N in wurtzite AlN, alone and with a neighbouring defect", "Capture at the (+1/0) level of Y_Al in wurtzite AlN, alone and with a neighbouring defect"], "method": "Every value is calculated by DFT, and not measured, in our plane-wave PAW DFT code. Each is under its method's name: the screened hybrid HSE06; DD-r²SCAN, which is r²SCAN with a share of 1/ε∞ = 0.236 of unscreened exact exchange; the middle-range hybrid HISS; or plain r²SCAN, whose gap is too narrow. The cell has 160 sites, on r²SCAN's lattice, with one mean-value k-point and smooth cutoffs centred on 510 eV (HSE06 and HISS) and 540 eV (DD-r²SCAN and r²SCAN). Each charge's start came from a search of many sites, shapes and spins in r²SCAN and HSE06, on an earlier build. HSE06 relaxed those starts. To find two states that a downhill path joins, one charge's structure is then given the other charge and relaxed. Each method relaxed both states at those spins, and followed each along the line through the minima, with closed shells kept unpolarised. Lower electronic states were searched for at both minima's structures, and not at the other points. The points take a looser SCF tolerance than the default, which moved a test's energy by under 0.2 meV. Where the carrier leaves its orbital on the defect, the difference of the two curves is extended as a straight line. Levels have Kumagai and Oba's correction (Phys. Rev. B 89, 195205), and count from that method's own band edges. The ions beyond the cell are added, as a second vibration that a point charge displaces, to the relaxation energies, Huang–Rhys factors, light, barriers and cross-sections. Cross-sections follow Alkauskas, Yan and Van de Walle (Phys. Rev. B 90, 075202), on each method's anharmonic curves. All take HSE06's electron–phonon coupling with the bands within 26 meV of the edge, uncorrected for the cell's charge, and a point charge's Sommerfeld factor at HSE06's harmonic mean mass. That analysis is by our own code. There is no spin–orbit coupling, dispersion term, vibrational entropy or narrowing of the gap by vibrations.", "lab_check": {"result": "This kind missed most of the marks that were set before it was compared with measurements. Only its levels passed. The figures are HSE06's, mostly for Si, Ge and GaN, and no gate oxide or silicon nitride was checked.", "levels": "Passed in HSE06 and DD-r²SCAN, and missed in the other two. 55 of 57 were found, and missed by 0.13 eV on average (10% of the gap), and by up to 0.67. DD-r²SCAN's missed by 0.13, HISS's by 0.18 and r²SCAN's by 0.28. Differences within a host missed by 0.14 eV, which is 90% of their mean size, though those over 0.2 eV had the right sign in 93% of pairs. The only three in oxides (Ga₂O₃ and ZnO) were all about 0.4 eV too shallow (34 to 71% of their depth). HSE06's gaps of GaN and AlN are 8% too narrow, and the other hybrids' 5 to 16% too wide. Oxides' gaps may be further off.", "relaxation_energies": "Missed. 20 were too large by 0.17 eV on average (53% of the measured mean), as an offset and not a factor, and the other hybrids' were larger still. In GaN about 0.07 eV of that comes from how the measured ones are defined. Changes within a host were good to 28%, and those over 0.1 eV had the right sign in 96% of pairs. Ten phonon energies were 37% too low, largely as they leave out the ions beyond the cell.", "light": "Missed. All 16 energies were too low, by 0.45 eV on average (17%; DD-r²SCAN's missed by 12% and HISS's by 11%) and by up to 1.3 in ZnO, though changes over 0.2 eV within a host all had the right sign. Ten widths in GaN were within 11% on average, but their order was unreliable.", "cross_sections": "Missed badly. 30 of 44 got a value. The 16 that release under three times their relaxation energy were off by a median factor of 10, and by up to 10⁵. The other 14 were off by a median factor of about 6,000, and by up to 10¹⁰ or more, nearly all too low, as were all 7 at attractive centres.", "barriers": "Missed. The cross-sections' own had a value for only 11, which missed by 0.02 eV on average, or as much as their size. Of the 16 classical barriers on the curves, 8 were under 0.1 eV, and the rest were 0.12 to 2.3 eV. So a high barrier or a small cross-section here doesn't show that the real capture is slow."}, "known_error": "A random sample, of 69 levels of 25 defects, was repeated in HSE06 in a cell about twice as large, at one k-point. In gaps over 2 eV the levels moved by 0.3% of the gap on average, the relaxation energies by 1.5% of their mean and the barriers by 5% of theirs. In narrower gaps those were 1.3%, 7% and 27%, the last mostly in a few cases. Cross-sections typically moved under twofold, but at worst by over 10⁵ (in Ge). By the later, fuller set of those repeats, about one in nine distances between the minima, and one in seven Huang–Rhys factors, moved by 10% or more. Searching 26 crossings in all coordinates changed their barriers by about 20% of their mean, and lowered 5 by over 0.1 eV. In a small cell, VASP's HSE06 repeated 172 sums of the two relaxation energies to 0.3% of their mean in the wider gaps, and to 0.5% in the narrower. In one more it ended in another electronic state, and was 55% higher. A barrier that rests on an extended curve is rough. Searching 61 defects again, with three times the random moves, found a lower state at 7 of their 183 stable charges (4%).", "definitions": "Q is the mass-weighted distance along the straight line from the higher charge's minimum (x = 0) to the lower's (x = 1). A charge's relaxation energy is its energy at the other's structure above its own minimum. Its phonon energy is from the cell's curvature along Q about that minimum, and its Huang–Rhys factor counts the phonons in its relaxation. A barrier on the curves is the least classical energy at which the two states meet, with the carrier at its band's edge. Tunnelling or a crossing off the line can make a real activation energy far lower, and a repulsive centre's field adds to it. Marcus's is (released − λ)²/4λ, for the mean relaxation energy λ, where the two are within twofold. A capture is inverted if it releases more than the final charge's relaxation energy. Light's energies are vertical ones, between the level and that band's edge. They're given where they lie in the gap and both charges keep the carrier on the defect, and don't show that it glows. A width is at half height, for a Gaussian. It takes one vibration along the line for all those in the cell, and so is narrower than they would give wherever soft and stiff ones both take part. A cross-section is for direct capture by many phonons alone, into one final structure, and is the coefficient over √(3kT/m), with the density-of-states mass. It leaves out capture through excited or hydrogen-like states, other vibrations, Auger capture and light, so a real one can be far larger. The carrier is taken to be in its band, though many oxides trap holes by themselves. A host's atom between the sites, with an empty site beside it, has sometimes just swung aside by about 1 Å, with its bonds whole. A small v is a vacancy.", "notes_with_values_in_HSE06_unless_they_name_another_method": ["Some of these results are doubtful; see the notes after them."], "band_gap_eV": {"HSE06": 5.59, "DD-r²SCAN": 6.65, "HISS": 6.62, "r²SCAN": 4.91}, "level_above_valence_band_eV": {"HSE06": 5.0, "DD-r²SCAN": 5.5, "HISS": 5.56, "r²SCAN": 4.4}, "distance_between_the_minima_u½Å": {"HSE06": 1.88, "DD-r²SCAN": 1.89, "HISS": 1.9, "r²SCAN": 1.87}, "longest_move_of_an_atom_Å": {"HSE06": 0.19, "DD-r²SCAN": 0.2, "HISS": 0.19, "r²SCAN": 0.19}, "part_of_each_relaxation_energy_from_ions_beyond_the_cell_eV": 0.2, "states": [{"charge": 1, "net_spin_μB": 0, "structure_in_HSE06": "One Y lies on a 4-fold site of Al, with 4 N at 2.13 to 2.86 Å and 1 O at 2.19 Å. One O lies 0.38 Å from a 4-fold site of N, with 3 Al at 1.89 to 1.93 Å and 1 Y at 2.19 Å. Those two atoms are 2.19 Å apart.", "relaxation_energy_eV": {"HSE06": 1.27, "DD-r²SCAN": 1.36, "HISS": 1.39, "r²SCAN": 1.26}, "phonon_energy_meV": {"HSE06": 51, "DD-r²SCAN": 52, "HISS": 53, "r²SCAN": 51}, "Huang_Rhys_factor": {"HSE06": 23.0, "DD-r²SCAN": 24.0, "HISS": 24.0, "r²SCAN": 23.0}}, {"charge": 0, "net_spin_μB": 1, "structure_in_HSE06": "One Y lies on a 4-fold site of Al, with 4 N at 2.14 to 2.92 Å and 1 O at 2.22 Å. One O lies 0.47 Å from a 4-fold site of N, with 3 Al at 1.83 to 2.00 Å and 1 Y at 2.22 Å. Those two atoms are 2.22 Å apart.", "relaxation_is_a_rough_one_from_an_extended_curve_in": "r²SCAN", "relaxation_energy_eV": {"HSE06": 0.91, "DD-r²SCAN": 1.09, "HISS": 1.05, "r²SCAN": 1.01}, "phonon_energy_meV": {"HSE06": 49, "DD-r²SCAN": 51, "HISS": 52, "r²SCAN": 49}, "Huang_Rhys_factor": {"HSE06": 16.0, "DD-r²SCAN": 19.0, "HISS": 18.0, "r²SCAN": 18.0}}], "electron_capture": {"reaction": "O_N–Y_Al(+1) + e⁻ → O_N–Y_Al(0)", "centre": "attractive", "energy_released_eV": {"HSE06": 0.59, "DD-r²SCAN": 1.14, "HISS": 1.06, "r²SCAN": 0.51}, "barrier_rests_on_an_extended_curve_in": "HSE06, DD-r²SCAN and HISS", "barrier_on_the_curves_eV": {"HSE06": 0.06, "DD-r²SCAN": 0.0, "HISS": 0.0, "r²SCAN": 0.08}, "Marcus's_barrier_eV": {"HSE06": 0.06, "DD-r²SCAN": 0.0, "HISS": 0.01, "r²SCAN": 0.09}, "emitted_light_eV": {"DD-r²SCAN": 0.06}, "absorbed_light_that_frees_the_carrier_eV": {"HSE06": 1.86, "DD-r²SCAN": 2.5, "HISS": 2.45, "r²SCAN": 1.77}, "doubts_on_the_cross_section": "With the coupling at O_N–Y_Al(+1) instead, HSE06 gives 7.7e-15 cm², though that coupling may be another orbital's. A value over 1.4e-13 cm² passes what s-wave scattering allows at 300 K, so it only shows that the capture is very fast.", "direct_multiphonon_cross_section_at_300_K_cm²": {"HSE06": 2.2e-13, "DD-r²SCAN": 1.3e-12, "HISS": 1.1e-12, "r²SCAN": 1e-13}, "its_range_among_the_hybrids_in_decades": 0.8, "in_HSE06": {"coupling_eV_per_u½Å": 0.18, "coupling_taken_at": "O_N–Y_Al(0)", "Sommerfeld_factor_at_300_K": 11.0, "coefficient_at_300_K_cm³_per_s": 4.6e-06, "cross_section_cm²": {"150 K": 3.5e-13, "450 K": 1.7e-13}, "its_activation_energy_near_300_K_eV": -0.01}}, "hole_capture": {"reaction": "O_N–Y_Al(0) + h⁺ → O_N–Y_Al(+1)", "centre": "neutral", "energy_released_eV": {"HSE06": 5.0, "DD-r²SCAN": 5.5, "HISS": 5.56, "r²SCAN": 4.4}, "barrier_on_the_curves_eV": {"HSE06": "over 2.5", "DD-r²SCAN": "over 2.5", "HISS": "over 2.5", "r²SCAN": "over 2.5"}, "Marcus's_barrier_eV": {"HSE06": "over 2.5", "DD-r²SCAN": "over 2.5", "HISS": "over 2.5", "r²SCAN": 2.34}, "emitted_light_eV": {"HSE06": 3.73, "DD-r²SCAN": 4.15, "HISS": 4.17, "r²SCAN": 3.14}, "its_width_at_0_K_eV": {"HSE06": 0.66, "DD-r²SCAN": 0.68, "HISS": 0.69, "r²SCAN": 0.65}, "absorbed_light_that_frees_the_carrier_eV": {"DD-r²SCAN": 6.59, "HISS": 6.61}, "doubts_on_the_cross_section": "In HSE06 the capture releases over three times its relaxation energy, where one vibration gives far too little, and other routes usually take over.", "direct_multiphonon_cross_section_at_300_K_cm²": {"HSE06": "under 1e-24", "DD-r²SCAN": "under 1e-24", "HISS": "under 1e-24", "r²SCAN": "under 1e-24"}, "in_HSE06": {"coupling_eV_per_u½Å": 0.0062, "coupling_taken_at": "O_N–Y_Al(0)", "Sommerfeld_factor_at_300_K": 1.0}}, "agreement_between_methods": {"the_level_lies": {"in the gap's upper half": "HSE06, DD-r²SCAN, HISS and r²SCAN"}, "the_lower_barrier_on_the_curves_is": {"the electron's": "HSE06, DD-r²SCAN, HISS and r²SCAN"}, "the_electron's_capture_is": {"not inverted": "HSE06 and r²SCAN", "inverted": "DD-r²SCAN and HISS"}, "the_hole's_capture_is": {"inverted": "HSE06, DD-r²SCAN, HISS and r²SCAN"}, "range_of_λ_among_the_hybrids_as_percent_of_its_mean": 11}, "atoms_in_HSE06": {"orbital_that_takes_the_carrier": "By Löwdin's projections at x = 0.5 and one k-point, which can make like atoms differ, it has 31% on Y1 (mostly d), 18% on Al2 (mostly p), 6% on Al4 (mostly p), 6% on N7 (mostly p) and 6% on N6 (mostly p), and 6% on the half of the atoms that is furthest from the defect.", "bonds_and_near_distances_that_change_most_Å_from_+1_to_0": ["Y1–Al2 3.21 → 2.98", "Al2–O1 1.895 → 2.003", "Al3–O1 1.925 → 1.835", "Al2–N5 1.835 → 1.922", "N2–Y1 2.137 → 2.211", "Al1–O1 1.892 → 1.828", "N4–Y1 2.861 → 2.923"], "columns": "atom | place at x = 0, in Å from the defect's middle | move to x = 1, in Å | moments at x = 0 and 1, in μB | Bader charges likewise", "nearest_atoms": ["Y1 | 0.91 -0.53 0.31 | -0.01 0.06 0.03 | 0.00 0.26 | 2.03 1.85", "O1 | -0.91 0.53 -0.31 | -0.08 -0.11 -0.12 | 0.00 0.07 | -1.72 -1.76", "Al1 | -2.29 -0.55 0.41 | 0.00 -0.02 -0.03 | 0.00 0.01 | 2.49 2.49", "Al2 | -0.67 2.26 0.41 | 0.14 -0.12 0.07 | 0.00 0.20 | 2.49 2.16", "Al3 | -0.68 0.40 -2.22 | -0.01 -0.03 -0.03 | 0.00 0.01 | 2.49 2.50", "N1 | 2.71 0.46 -0.25 | 0.02 0.00 -0.02 | 0.00 0.01 | -2.34 -2.36", "N2 | 0.96 -2.59 -0.26 | -0.02 -0.01 0.00 | 0.00 0.02 | -2.34 -2.38", "N3 | 0.95 -0.55 2.50 | 0.02 -0.02 0.05 | 0.00 0.02 | -2.36 -2.39", "N4 | 0.93 -0.54 -2.55 | 0.00 -0.01 -0.03 | 0.00 0.00 | -2.47 -2.48", "N5 | -2.20 3.08 -0.19 | 0.08 -0.06 0.04 | 0.00 0.00 | -2.48 -2.47", "N6 | -0.61 2.12 2.28 | -0.02 0.07 0.11 | 0.00 0.07 | -2.48 -2.52", "N7 | 0.94 3.00 -0.18 | 0.02 0.10 -0.03 | 0.00 0.06 | -2.48 -2.52", "Al4 | 2.56 2.19 0.41 | -0.07 -0.01 0.01 | 0.00 0.06 | 2.48 2.47"]}, "curves_in_HSE06": {"columns": "x | Q in u½Å | the cell's energy in eV above its own minimum, of O_N–Y_Al(+1) | of O_N–Y_Al(0). Brackets mark a point that the curve leaves out, as one charge's electrons are changing their state there or before it, and a dash one that wasn't obtained.", "points": ["-1.54 | -2.90 | 2.600 | –", "-1.13 | -2.13 | 1.400 | –", "-0.74 | -1.39 | 0.600 | –", "-0.36 | -0.67 | 0.141 | (0.895)", "0.00 | 0.00 | 0.000 | (0.713)", "0.25 | 0.47 | 0.068 | 0.482", "0.50 | 0.94 | 0.271 | 0.232", "0.75 | 1.41 | 0.607 | 0.061", "1.00 | 1.88 | 1.075 | 0.000", "1.38 | 2.60 | 2.037 | 0.155", "1.75 | 3.28 | 3.220 | 0.610", "2.12 | 3.99 | 4.691 | 1.404", "2.52 | 4.73 | 6.491 | 2.600"]}, "host_crystal": {"primitive_cell_Å": ["3.1071 0.0000 0.0000", "-1.5536 2.6908 0.0000", "0.0000 0.0000 4.9789"], "supercell_matrix": [[-4, 0, 0], [1, -2, 2], [2, 5, 0]], "nearest_image_Å": 12.4, "means_over_directions_in_r²SCAN": {"optical_permittivity": 4.24, "static_permittivity": 8.23, "mean_longitudinal_optical_phonon_meV": 113}, "masses_of_one_band_and_valley_in_HSE06": {"electron": {"density_of_states": 0.3, "harmonic_mean": 0.3}, "hole": {"density_of_states": 1.6, "harmonic_mean": 0.64}}}, "notes_on_the_results": {"notes_with_values_in_HSE06_unless_they_name_another_method": ["O_N–Y_Al(0) is never the lowest charge (a negative U), by at least 0.01 eV: +1 and -1 are equal at 5.00 eV from the valence band's edge.", "In HSE06, DD-r²SCAN and HISS the carrier changes its orbital on the defect between the minima. The curves keep to one orbital, so barriers beyond that change are less sure."]}, "run_times": ["HSE06 relaxation and search for lower electronic states in our DFT code, 3 runs (160 atoms): 18 to 32 s each on one H100.", "HSE06 in our DFT code: both charges' relaxations, the points of both curves, and the searches for lower electronic states (160 atoms): 121 s on one H100.", "HSE06 relaxation of the perfect supercell, and band edges in the primitive cell, in our DFT code (160 atoms): 10 s on one H200.", "HSE06 electron–phonon couplings with the band edges in our DFT code (160 atoms): 98 s on one H100.", "DD-r²SCAN in our DFT code: both charges' relaxations, the points of both curves, and the searches for lower electronic states (160 atoms): 200 s on one H100.", "DD-r²SCAN relaxation of the perfect supercell, and band edges in the primitive cell, in our DFT code (160 atoms): 15 s on one H200.", "HISS in our DFT code: both charges' relaxations, the points of both curves, and the searches for lower electronic states (160 atoms): 173 s on one H100.", "HISS relaxation of the perfect supercell, and band edges in the primitive cell, in our DFT code (160 atoms): 26 s on one H200.", "r²SCAN in our DFT code: both charges' relaxations, the points of both curves, and the searches for lower electronic states (160 atoms): 492 s on 32 vCPUs (Intel Xeon 6975P-C).", "r²SCAN relaxation of the perfect supercell, and band edges in the primitive cell, in our DFT code (160 atoms): 20 s on one H200."]}